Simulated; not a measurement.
{"formula": "Ti3SiC2", "space_group": "P6_3/mmc", "property": "sound speeds, the Debye temperature, and rough estimates of the thermal conductivity", "method": {"name": "Christoffel's equation for sound, starting from the crystal as relaxed in r²SCAN", "program": "VASP 6.6.1", "run_in": "r²SCAN", "by_quantity": ["Debye temperature, longitudinal speed of sound, transverse speed of sound: r²SCAN, from the elastic constants"], "in_general": "The elastic constants, from strained cells in the ground state's own method, give the speeds and the Debye temperature. Cahill's model gives the conductivity of a glass, and Slack's formula a rough one for the crystal, with no scattering calculated and the anharmonicity guessed from Poisson's ratio. In our test on 51 measured crystals, with r²SCAN's elastic constants, Slack's was typically off by a factor of 2.6, either way. The ground state's own program gives the stresses. Our own scripts fit the elastic constants to them, and apply the published formulas."}, "values": {"longitudinal_sound_speed_of_a_polycrystal_in_km/s": 9.3, "shear_sound_speed_of_a_polycrystal_in_km/s": 5.72, "Debye_mean_of_the_sound_speeds_in_km/s": 6.31, "highest_sound_speed_in_any_direction_in_km/s": 9.4, "lowest_sound_speed_in_any_direction_in_km/s": 5.5, "acoustic_impedance_of_a_polycrystal_in_MRayl": 41.9, "Debye_temperature_from_the_elastic_constants_in_K": 821, "least_lattice_thermal_conductivity_at_300_K_by_Cahill's_model_in_W/(m_K)": 1.52, "lattice_thermal_conductivity_at_300_K_by_Slack's_formula_in_W/(m_K)": null}, "structure": {"cell": {"a": 3.068, "c": 17.676}, "sites": [["Ti", "2a", 0, 0, 0], ["Ti", "4f", "1/3", "2/3", 0.135], ["Si", "2b", 0, 0, 0.25], ["C", "4f", "1/3", "2/3", 0.5725]], "relaxed_in": "r²SCAN", "starting_structure": "a measured one from the Crystallography Open Database"}, "notes_on_the_results": {"notes": ["Sound, from the elastic constants by VASP's r²SCAN: in a polycrystal 9.30 km/s lengthwise and 5.72 in shear, from a bulk modulus of 193 GPa, a shear modulus of 148 GPa and a density of 4.51 g/cm³. Its acoustic impedance is 41.9 MRayl.", "The three waves' speeds in km/s are 9.21, 5.91 and 5.69 along a; 9.08, 5.91 and 5.91 along c. Over all directions they range from 5.50 to 9.40.", "Debye temperature: 821 K, from a mean speed of 6.31 km/s, which is over the single crystal's directions and weights the slowest waves most.", "Cahill's model gives 1.52 W/(m K) at 300 K for the conductivity that its lattice would have as a glass, which is roughly the least that it could have.", "In r²SCAN it is a metal, whose electrons carry and scatter heat, so Slack's estimate is left out."]}, "run_times": {"this_calculation": ["The learned potential PET-OMat, finite-difference Hessian to precondition DFT's relaxation, 4 runs (12 atoms): 7 to 8 s each on 4 vCPUs (AMD EPYC), summing to 29 s.", "VASP, r²SCAN relaxation in a fixed cell for the elastic constants, 2 runs (12 atoms, 1,444 k-points, 3 steps): 8.4 to 13 min each on 16 vCPUs (AMD EPYC).", "VASP, r²SCAN relaxation in a fixed cell for the elastic constants, 2 runs (12 atoms, 1,444 k-points, 3 steps): 19 to 33 min each on 32 vCPUs.", "Together these used 34 vCPU-hours."]}}